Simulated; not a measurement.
{"formula": "C30H22Cl4CuN8O4", "space_group": "P-1", "property": "magnetic ground state among collinear orders", "method": {"name": "r²SCAN+rVV10", "program": "dft", "known_error": "On insulators without a U in our tests, it told rightly whether a magnet has a net moment or is an antiferromagnet in 124 of 135, missed measured ordered moments by 0.4 μB on average, and gave an order to 9 of 22 that really have none. Its competing phases and elements may have used one too. Put on one zero, their energies agreed within 0.13 meV per atom in nine of ten, but about one magnetic run in fifty ended in another state."}, "notes": ["The moments are spins alone, and a site's is that within a sphere whose radius is about 0.4 of its atom's shortest bond.", "A label such as O1 counts that element's sites, in the structure's order.", "Without a U, the gap in r²SCAN+rVV10 of a compound with moments on an open d shell can be several times too narrow."], "caution": "Some of these results are doubtful; see the notes after them.", "values": {"magnetic_order": "ferromagnetic", "kind_of_order_is_decided_in_this_method": false, "net_moment_μB_per_formula_unit": 1.0, "magnetisation_T": 0.016, "site_moments_μB": {"Cu": 0.59, "O1": 0.04, "N1": 0.05}, "list_of_orders": [{"order": "spins opposed in all of the Cu–Cu pairs at 7.50 Å, none at 7.93 Å and all at 13.00 Å", "energy_meV_per_magnetic_atom": -0.1}, {"order": "spins opposed in all of the Cu–Cu pairs at 7.50 Å, none at 7.93 Å and none at 13.00 Å", "energy_meV_per_magnetic_atom": -0.1}, {"order": "spins opposed in none of the Cu–Cu pairs at 7.50 Å, all at 7.93 Å and none at 13.00 Å", "energy_meV_per_magnetic_atom": -0.1}, {"order": "spins opposed in none of the Cu–Cu pairs at 7.50 Å, all at 7.93 Å and all at 13.00 Å", "energy_meV_per_magnetic_atom": -0.1}, {"order": "parallel spins", "energy_meV_per_magnetic_atom": 0}]}, "structure": {"cell": {"a": 7.495, "b": 7.932, "c": 13.002, "alpha": 75.54, "beta": 89.95, "gamma": 74.61}, "sites": [["Cu", "1a", 0, 0, 0], ["C", "2i", 0.0294, 0.9948, 0.7045], ["C", "2i", 0.0459, 0.9071, 0.3969], ["C", "2i", 0.089, 0.0314, 0.214], ["C", "2i", 0.1447, 0.379, 0.3474], ["C", "2i", 0.1631, 0.622, 0.0863], ["C", "2i", 0.1816, 0.5919, 0.9812], ["C", "2i", 0.2375, 0.8416, 0.4181], ["C", "2i", 0.2388, 0.5119, 0.28], ["C", "2i", 0.2797, 0.9587, 0.2324], ["C", "2i", 0.3052, 0.4316, 0.9662], ["C", "2i", 0.3223, 0.3972, 0.8586], ["C", "2i", 0.3547, 0.8678, 0.3353], ["C", "2i", 0.4009, 0.338, 0.16], ["C", "2i", 0.4144, 0.3115, 0.0535], ["C", "2i", 0.4407, 0.837, 0.9567], ["O", "2i", 0.0586, 0.7624, 0.1042], ["O", "2i", 0.5028, 0.2387, 0.2371], ["N", "2i", 0.0133, 0.1324, 0.1092], ["N", "2i", 0.0867, 0.71, 0.8922], ["N", "2i", 0.2623, 0.489, 0.1712], ["N", "2i", 0.3182, 0.9577, 0.9638], ["H", "2i", 0.01, 0.391, 0.3101], ["H", "2i", 0.0434, 0.117, 0.5387], ["H", "2i", 0.1234, 0.4095, 0.4247], ["H", "2i", 0.1782, 0.9399, 0.7212], ["H", "2i", 0.1569, 0.6504, 0.2713], ["H", "2i", 0.2305, 0.2399, 0.3606], ["H", "2i", 0.2165, 0.3321, 0.8441], ["H", "2i", 0.302, 0.5223, 0.7962], ["H", "2i", 0.37, 0.9778, 0.1681], ["H", "2i", 0.3764, 0.494, 0.3156], ["H", "2i", 0.4562, 0.304, 0.8538], ["Cl", "2i", 0.3271, 0.7334, 0.5466], ["Cl", "2i", 0.4078, 0.2116, 0.6409]], "relaxed_in": "r²SCAN+rVV10", "starting_structure": "a measured one from the Crystallography Open Database"}, "ground_state": {"method": "r²SCAN+rVV10", "program": "dft", "energy_above_hull_meV_per_atom": 329}, "notes_on_the_results": {"notes": ["By their coarse meshes of k-points, the list's energies can be several meV off.", "Its volume ends 7% smaller than in the measured structure from which it began. The calculation leaves out thermal and zero-point expansion.", "The magnetic order is undecided, since the lowest states are too close to rank with confidence. One of them has opposed spins and no net moment, and the values are for another. The spins lie 7.5 Å or more apart and hardly couple, so they would be paramagnetic at all but the lowest temperatures.", "No state is clearly lower than this one, of those found from 13 collinear starts. The list's distances and energies, per Cu, are from rougher runs with fewer k-points, on the structure relaxed from parallel spins. With the full k-points, and relaxed only where that promised a gain, the best other state lies 0.1 meV per Cu lower. That is so slight that parallel spins are shown by convention. The list leaves out further states, from 0.0 up."]}}